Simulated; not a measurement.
{"formula": "BaSiN2", "space_group": "Pnma", "property": "Bader charges", "method": {"name": "r²SCAN, with Bader's analysis of the density", "program": "our DFT code", "known_error": "In our tests on over 100 crystals, our DFT code's and VASP's mean charges of an element differed by 0.01 e in the median, and by about 0.3 e at most, in perchlorates, where our DFT code's match a calculation with all the electrons."}, "notes": ["A Bader charge is not an oxidation state: in a salt it's usually smaller, and in an alloy it also counts how the atoms share the space.", "Our own script averages the atoms' charges, and gives any maximum of the density on a bond between two like atoms of a non-metal or metalloid to those atoms.", "The remaining notes are on the crystal's structure and ground state.", "The gap in r²SCAN is typically 20 to 30% too narrow, by our tests."], "structure": {"cell": {"a": 5.578, "b": 5.635, "c": 7.503}, "sites": [["Ba", "4c", 0.0967, 0.25, 0.3812], ["Si", "4c", 0.0506, 0.25, 0.8717], ["N", "4a", 0, 0, 0], ["N", "4c", 0.349, 0.25, 0.8055]], "relaxed_in": "r²SCAN", "starting_structure": "a guess, made by putting other elements into another crystal's structure, and relaxing or resizing it with learned potentials"}, "values": {"mean_charges_e": {"Ba": 1.41, "Si": 3.19, "N": -2.3}, "mean_basin_volumes_Å3": {"Ba": 23.1, "Si": 3.1, "N": 16.4}}, "ground_state": {"method": "r²SCAN", "program": "our DFT code", "energy_above_hull_meV_per_atom": 91, "magnetic_order": "none"}, "notes_on_the_results": {"notes": ["The remaining notes are on the crystal's structure and ground state.", "The crystal's relaxation began in space group Pna2_1 with 16 atoms in the primitive cell, and ended within 0.03 Å of the higher symmetry of space group Pnma.", "The crystal lies 91 meV per atom above another structure of this formula, a measured one (COD 4311195) in space group Cmce."]}, "run_times": {"this_property": ["Our DFT code, r²SCAN single point with Bader charges (16 atoms, 180 k-points): 34 s on 4 vCPUs (AMD EPYC)."]}}